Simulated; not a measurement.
{"series": "recombinative desorption, as the site changes (reaction: Cl* + H* → HCl(g); crystal: Si; face: (001)-2×1; cover of the other sites: none; a guest atom: with one Ge atom in the nearest like top site that isn't bonded to the site)", "what_changes": "the site", "about": "These values are gathered from the members' own records, and the series may have further members that aren't given here. A pair of members is compared in the methods that have both. The methods disagree on it if two put it in opposite orders, each by more than any stated margin, and it's otherwise too close to tell if one is within that margin. Signs are counted likewise. A percentage is null where the mean size is within the margin. Agreement between methods doesn't show that they're right.", "quantities": [{"quantity": "the reaction energy, in eV", "methods_and_checks": ["Plane-wave PAW DFT on slabs in the DFT code, with no zero-point terms. A learned potential proposed the structures, r²SCAN+rVV10 converged them, and any other method is a single point on those. This sort of step missed our check against measurements. Against 6 measured barriers to the desorption of H₂ from Si, Ge and diamond, and of HCl and HBr from Ge, with zero-point terms added and the lowest of our mechanisms for each, r²SCAN+rVV10 was off by 0.33 eV on average (15% of their mean size), and too high in 4. On the same structures the error was 0.34 eV (15%) in HSE06-D3(BJ), 0.43 eV (19%) in rev-vdW-DF2, 0.49 eV (21%) in RPBE. Of 8 differences over 0.3 eV between those cases, r²SCAN+rVV10 had the right sign in 8, and was off by 0.63 eV (39%) on average. Most of the references rest on desorption peaks with an assumed prefactor, and are uncertain by about 15%. The largest misses, on diamond, are each for one mechanism. RPBE has no dispersion term, so can put a state that dispersion binds, as it does a large adsorbed molecule, far too high. The methods' agreement is therefore also counted without it."], "members": [{"member": "at neighbouring atoms of two dimers in one row (Si–Cl and Si–H)", "r²SCAN+rVV10": 2.64, "HSE06-D3(BJ)": 2.52, "rev-vdW-DF2": 2.17, "RPBE": 1.85}, {"member": "at the two atoms of one dimer (Si–Cl and Si–H)", "note": "Its own record lists a doubt.", "r²SCAN+rVV10": 2.9, "HSE06-D3(BJ)": 2.83, "rev-vdW-DF2": 2.64, "RPBE": 2.29}], "agreement": {"margin": 0.03, "all methods but RPBE": {"on_each_member's_sign": {"agree": 2, "disagree": 0}, "on_each_pair's_order": {"agree": 1, "disagree": 0}}, "all methods": {"on_each_member's_sign": {"agree": 2, "disagree": 0}, "on_each_pair's_order": {"agree": 1, "disagree": 0}}, "HSE06-D3(BJ) against r²SCAN+rVV10": {"on_each_member's_sign": {"agree": 2, "disagree": 0}, "on_each_pair's_order": {"agree": 1, "disagree": 0}, "mean_difference": -0.095, "mean_absolute_difference_as_percent_of_the_mean_size": 3.4, "mean_absolute_difference_in_changes_between_members_as_percent_of_their_mean_size": 19.2}, "rev-vdW-DF2 against r²SCAN+rVV10": {"on_each_member's_sign": {"agree": 2, "disagree": 0}, "on_each_pair's_order": {"agree": 1, "disagree": 0}, "mean_difference": -0.365, "mean_absolute_difference_as_percent_of_the_mean_size": 13.2, "mean_absolute_difference_in_changes_between_members_as_percent_of_their_mean_size": 80.8}, "RPBE against r²SCAN+rVV10": {"on_each_member's_sign": {"agree": 2, "disagree": 0}, "on_each_pair's_order": {"agree": 1, "disagree": 0}, "mean_difference": -0.7, "mean_absolute_difference_as_percent_of_the_mean_size": 25.3, "mean_absolute_difference_in_changes_between_members_as_percent_of_their_mean_size": 69.2}}}]}